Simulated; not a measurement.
{"title": "Ligand exchange on a hydrogen-ended face, on Si₀.₅Ge₀.₅(100)-(2×1), with one H on each dimer atom: SiH₂Cl₂ binds at Si–H and loses Cl as HCl", "sort": "ligand exchange on a hydrogen-ended face", "process": "Steps of this sort occur in a precursor's half-cycle of atomic layer deposition. These molecules and this surface are one of many combinations that were calculated for comparison, and need not be a working process.", "equation": "Si–H* + SiH₂Cl₂ → Si–SiH₂Cl* + HCl", "notation": "A star marks what is bound to the surface.", "surface": "Si₀.₅Ge₀.₅(100)-(2×1), with one H on each dimer atom", "molecules": ["SiH₂Cl₂, dichlorosilane (DCS)", "HCl, hydrogen chloride"], "series": [{"series": "on several surfaces: SiH₂Cl₂ binds at X–H and loses Cl as HCl", "what_changes": "the surface", "here": "Si₀.₅Ge₀.₅(100)-(2×1), with one H on each dimer atom"}, {"series": "on Si₀.₅Ge₀.₅(100)-(2×1), with one H on each dimer atom: SiH₂L₂ binds at Si–H and loses L as HL", "what_changes": "the ligand L", "here": "Cl"}, {"series": "on Si₀.₅Ge₀.₅(100)-(2×1), with one H on each dimer atom: a precursor of Si binds at Si–H and loses Cl as HCl", "what_changes": "the rest of the precursor", "here": "SiH₂Cl₂"}], "method": {"slab": "The slab was cut from the bulk crystal, with 7 atomic layers and an H-capped back. The lowest 2 layers and their H are held. The cell has r²SCAN+rVV10's own lattice constants. The alloy is one random arrangement, with each layer half Ge and every dimer Si–Ge, whereas Ge gathers at a real face. For this record DFT relaxed all but the 32 held atoms of the slab's 80 (Ge₂₈Si₂₈H₂₄), in a periodic cell of 11.07 by 11.07 Å at 90° (1.22 nm²) that is 27.5 Å high.", "dft": "Plane-wave PAW DFT in our DFT code, with a cutoff of 510 eV (around which the plane waves fade out), a 2×2 mesh of k-points shifted from Γ by 0.5 and 0.5 of a step, Gaussian smearing of 0.01 eV and a dipole correction. Each gas is one molecule in a box, at the same cutoff. Structures were converged on r²SCAN+rVV10's own forces, to 0.03 eV/Å unless a doubt says otherwise, by our optimiser, in which a learned potential only chooses the next point. Each energy is then a single point with a search for lower electronic states, magnetic ones included. The values in HSE06-D3(BJ), rev-vdW-DF2, RPBE and ωB97M-V are such single points on r²SCAN+rVV10's structures, and not those methods' own minima or saddles. RPBE has no dispersion term, so can put a state that dispersion binds, as it does a large adsorbed molecule, far too high.", "search": "Paths were searched with the potential PET-MAD (PET-MAD-S 1.6, learned from r²SCAN without spin), with D3(BJ) added. From 6 choices of reacting atoms it relaxed 224 poses with the bonds half made, tried to climb from 32 of them to saddles, and drove the bonds from 20 other starts, and found 41 paths, repeats included. The choices were of these sorts: at a SiH bonded to three Ge, with that group's own hydrogen; at a SiH bonded to two Ge and one Si, with that group's own hydrogen; at a SiH bonded to one Ge and two Si, with that group's own hydrogen. A second learned potential made 181 further searches for saddles and relaxed 200 poses of the adsorbed gas. 10 of the lowest paths were then tried in DFT. The record gives one that runs downhill from the gas if there is one, and otherwise the lowest, preferring those without side reactions. Each saddle has a negative curvature in DFT, and was followed down on both sides. A lower path, or another reaction altogether, may exist. Any barrier between the gas and the path's start wasn't searched for in DFT.", "clusters": "A value “on a cluster” is the slab's in ωB97M-V, plus the named method's less ωB97M-V's on H12Cl2Ge2Si3, which is cut from each structure around the reacting atoms, with H on its 8 cut bonds. A gas is its own cluster. Those runs are our DFT code's, all-electron and scalar-relativistic, with the functionals in x2c-TZVPPall with added diffuse functions, and with no counterpoise correction. CCSD(T) is on restricted Hartree–Fock orbitals, with a frozen core and frozen natural orbitals, in x2c-TZVPPall, and MP2 adds the step to x2c-QZVPPall with diffuse functions, without extrapolating. Whatever the cluster leaves out, such as most of a molecule's binding by dispersion, stays the hybrid's. As a test of the cut, the change from r²SCAN+rVV10 to ωB97M-V in the barrier differs by 0.04 eV between cluster and slab, or 2% of that value.", "zero_point_terms": "They are harmonic, from the vibrations of 11 atoms at and around the reacting bonds, with all the others held. Each is for r²SCAN+rVV10's own states, and needn't suit a method whose value is between others.", "warnings": "The optimiser's points go through the program's interface for dynamics, which can warn of a trajectory's energy whenever the search jumps to an unrelated structure. A real change of electronic state at a given structure shows against its single point, and is then listed as a doubt."}, "known_errors": ["This sort of step hasn't been checked against measurements. Where 17 of our saddles' energies from the gas were set against experiments, mostly for small molecules on silicon and metals, r²SCAN+rVV10 was off by 0.38 eV on average (70% of their mean size), and too low in 16. On the same structures the error was 0.30 eV (55%) in rev-vdW-DF2, 0.28 eV (51%) in RPBE.", "In 97 random steps of this kind, searched with one potential, a second search with twice the tries found a path more than 0.1 eV lower, or one with no barrier, in 16, where barriers averaged 0.9 eV. Three slower ones hadn't ended, and neither search can find a mechanism that wasn't among its routes.", "On our structures, mostly of non-metals, VASP's single points repeated 133 of r²SCAN+rVV10's barriers to 0.008 eV on average (1% of their mean size), and 159 reaction energies to 0.012 eV (1%). A finer k-mesh moved such values by under 0.01 eV on average (under 1%), and by 0.17 eV at most.", "Energies are electronic ones, extrapolated to no smearing, with no zero-point, thermal or entropy terms and no spin–orbit coupling. They hold for this slab and coverage, and the slab's size wasn't varied for this case."], "reacting_bonds": {"site_and_mechanism": "at a SiH bonded to two Ge and one Si, with that group's own hydrogen", "bonds_to_form": ["H73–Cl84", "Si81–Si49"], "bonds_to_break": ["Si49–H73", "Si81–Cl84"]}, "outcome": "One saddle was found on the path.", "values": [{"quantity": "barrier", "definition": "The energy of the saddle less that of the path's start.", "eV": {"r²SCAN+rVV10": 1.85, "CCSD(T) on a cluster": 2.14, "HSE06-D3(BJ)": 1.84, "rev-vdW-DF2": 1.72, "RPBE": 2.02, "ωB97M-V": 2.1}, "agreement": "The slab's 4 methods with dispersion span 0.38 eV, or 21% of r²SCAN+rVV10's value.", "zero_point_term_to_add_eV": {"r²SCAN+rVV10": -0.08}}, {"quantity": "saddle's energy from the gas", "definition": "The energy of the saddle less that of the reactants apart. It's negative where the saddle lies below the gas's level.", "eV": {"r²SCAN+rVV10": 1.56, "CCSD(T) on a cluster": 1.78, "HSE06-D3(BJ)": 1.41, "rev-vdW-DF2": 1.45, "RPBE": 2.29, "ωB97M-V": 1.74}, "agreement": "The slab's 4 methods with dispersion agree on the sign, and span 0.33 eV, or 21% of r²SCAN+rVV10's value. RPBE, without dispersion, has the same sign as r²SCAN+rVV10.", "zero_point_term_to_add_eV": {"r²SCAN+rVV10": -0.06}}, {"quantity": "reverse barrier", "definition": "The energy of the saddle less that of the path's end.", "eV": {"r²SCAN+rVV10": 1.11, "CCSD(T) on a cluster": 1.4, "HSE06-D3(BJ)": 1.21, "rev-vdW-DF2": 1.04, "RPBE": 1.17, "ωB97M-V": 1.32}, "agreement": "The slab's 4 methods with dispersion span 0.28 eV, or 25% of r²SCAN+rVV10's value.", "zero_point_term_to_add_eV": {"r²SCAN+rVV10": -0.05}}, {"quantity": "largest rise", "definition": "Each method's own largest rise from one state to a later one, between the reactants and the products, among the states that it calculated. In r²SCAN+rVV10 it's from the path's start to the saddle.", "eV": {"r²SCAN+rVV10": 1.85, "CCSD(T) on a cluster": 2.14, "HSE06-D3(BJ)": 1.84, "rev-vdW-DF2": 1.72, "RPBE": 2.29, "ωB97M-V": 2.1}, "agreement": "The slab's 4 methods with dispersion span 0.38 eV, or 21% of r²SCAN+rVV10's value.", "zero_point_term_to_add_eV": {"r²SCAN+rVV10": -0.08}}, {"quantity": "adsorption energy", "definition": "The energy of the path's start less that of the reactants apart. It's negative where the gas binds, before it reacts. Only places near the reacting sites were searched.", "eV": {"r²SCAN+rVV10": -0.29, "CCSD(T) on a cluster": -0.36, "HSE06-D3(BJ)": -0.43, "rev-vdW-DF2": -0.27, "RPBE": 0.27, "ωB97M-V": -0.37}, "agreement": "The slab's 4 methods with dispersion agree on the sign, and span 0.16 eV, or 55% of r²SCAN+rVV10's value. RPBE, without dispersion, has the opposite sign to r²SCAN+rVV10.", "zero_point_term_to_add_eV": {"r²SCAN+rVV10": 0.02}}, {"quantity": "reaction energy", "definition": "The energy of the products apart less that of the reactants apart. It's negative where the step releases energy. The surface after was relaxed from this path's end, and may not be in its lowest form.", "eV": {"r²SCAN+rVV10": 0.65, "CCSD(T) on a cluster": 0.6, "HSE06-D3(BJ)": 0.43, "rev-vdW-DF2": 0.57, "RPBE": 0.8, "ωB97M-V": 0.66}, "agreement": "The slab's 4 methods with dispersion agree on the sign, and span 0.23 eV, or 35% of r²SCAN+rVV10's value. RPBE, without dispersion, has the same sign as r²SCAN+rVV10.", "zero_point_term_to_add_eV": {"r²SCAN+rVV10": -0.06}}, {"quantity": "reaction energy before anything leaves", "definition": "The energy of the path's end less that of the reactants apart.", "eV": {"r²SCAN+rVV10": 0.45, "CCSD(T) on a cluster": 0.39, "HSE06-D3(BJ)": 0.21, "rev-vdW-DF2": 0.41, "RPBE": 1.12, "ωB97M-V": 0.42}, "agreement": "The slab's 4 methods with dispersion agree on the sign, and span 0.24 eV, or 53% of r²SCAN+rVV10's value. RPBE, without dispersion, has the same sign as r²SCAN+rVV10.", "zero_point_term_to_add_eV": {"r²SCAN+rVV10": -0.01}}, {"quantity": "desorption energy of what leaves", "definition": "The energy of the products apart less that of the path's end. It includes the surface's relaxation afterwards, and no barrier to it was searched for.", "eV": {"r²SCAN+rVV10": 0.21, "CCSD(T) on a cluster": 0.21, "HSE06-D3(BJ)": 0.22, "rev-vdW-DF2": 0.16, "RPBE": -0.33, "ωB97M-V": 0.24}, "agreement": "The slab's 4 methods with dispersion agree on the sign, and span 0.08 eV, or 38% of r²SCAN+rVV10's value. RPBE, without dispersion, has the opposite sign to r²SCAN+rVV10.", "zero_point_term_to_add_eV": {"r²SCAN+rVV10": -0.05}}], "rate_constants": {"about": "log₁₀ of rates in s⁻¹ over one saddle at one site, by harmonic transition-state theory. Each takes its method's energies, and r²SCAN+rVV10's quantum vibrations of the atoms that the zero-point terms cover, with those under 50 cm⁻¹ raised to that. The spread is that of the methods with dispersion. It isn't the whole error, since tunnelling, other paths, anharmonic motion and the other atoms' entropy are left out. None is given where a barrier is too low for the theory, or from a molecule that the method binds by under 3kT. They haven't been checked against measurements, and aren't rates of growth or etching.", "tables": [{"of": "From the gas over the saddle. It's for a free site and an ideal gas at 1 Torr, and holds while adsorbed molecules mostly desorb again. None is given where they would mostly fill the site.", "rates": [{"celsius": 100, "log10_per_second": {"r²SCAN+rVV10": -19.3, "CCSD(T) on a cluster": -22.3, "HSE06-D3(BJ)": -17.3, "rev-vdW-DF2": -17.8, "RPBE": -29.2, "ωB97M-V": -21.7}, "spread_in_decades": 5.0}, {"celsius": 200, "log10_per_second": {"r²SCAN+rVV10": -14.8, "CCSD(T) on a cluster": -17.1, "HSE06-D3(BJ)": -13.2, "rev-vdW-DF2": -13.6, "RPBE": -22.6, "ωB97M-V": -16.7}, "spread_in_decades": 3.9}, {"celsius": 300, "log10_per_second": {"r²SCAN+rVV10": -11.8, "CCSD(T) on a cluster": -13.8, "HSE06-D3(BJ)": -10.5, "rev-vdW-DF2": -10.9, "RPBE": -18.3, "ωB97M-V": -13.4}, "spread_in_decades": 3.3}, {"celsius": 400, "log10_per_second": {"r²SCAN+rVV10": -9.7, "CCSD(T) on a cluster": -11.3, "HSE06-D3(BJ)": -8.6, "rev-vdW-DF2": -8.9, "RPBE": -15.2, "ωB97M-V": -11.0}, "spread_in_decades": 2.7}]}, {"of": "From the path's start over the saddle. The molecule can desorb instead, so this doesn't rank gases by how readily they react.", "rates": [{"celsius": 100, "log10_per_second": {"r²SCAN+rVV10": -11.3, "CCSD(T) on a cluster": -15.2, "HSE06-D3(BJ)": -11.3, "rev-vdW-DF2": -9.7, "RPBE": null, "ωB97M-V": -14.8}, "spread_in_decades": 5.5}, {"celsius": 200, "log10_per_second": {"r²SCAN+rVV10": -6.2, "CCSD(T) on a cluster": -9.3, "HSE06-D3(BJ)": -6.2, "rev-vdW-DF2": -4.9, "RPBE": null, "ωB97M-V": -9.0}, "spread_in_decades": 4.4}, {"celsius": 300, "log10_per_second": {"r²SCAN+rVV10": -2.9, "CCSD(T) on a cluster": -5.4, "HSE06-D3(BJ)": -2.9, "rev-vdW-DF2": -1.8, "RPBE": null, "ωB97M-V": -5.2}, "spread_in_decades": 3.6}, {"celsius": 400, "log10_per_second": {"r²SCAN+rVV10": -0.5, "CCSD(T) on a cluster": -2.7, "HSE06-D3(BJ)": -0.5, "rev-vdW-DF2": 0.4, "RPBE": null, "ωB97M-V": -2.5}, "spread_in_decades": 3.1}]}, {"of": "Backwards from the path's end over the saddle. The molecule can desorb instead, so this doesn't rank gases by how readily they react.", "rates": [{"celsius": 100, "log10_per_second": {"r²SCAN+rVV10": -2.0, "CCSD(T) on a cluster": -5.8, "HSE06-D3(BJ)": -3.3, "rev-vdW-DF2": -1.1, "RPBE": null, "ωB97M-V": -4.8}, "spread_in_decades": 4.7}, {"celsius": 200, "log10_per_second": {"r²SCAN+rVV10": 1.0, "CCSD(T) on a cluster": -2.0, "HSE06-D3(BJ)": 0.0, "rev-vdW-DF2": null, "RPBE": null, "ωB97M-V": -1.2}}, {"celsius": 300, "log10_per_second": {"r²SCAN+rVV10": 3.0, "CCSD(T) on a cluster": 0.5, "HSE06-D3(BJ)": 2.2, "rev-vdW-DF2": null, "RPBE": null, "ωB97M-V": 1.2}}, {"celsius": 400, "log10_per_second": {"r²SCAN+rVV10": null, "CCSD(T) on a cluster": null, "HSE06-D3(BJ)": null, "rev-vdW-DF2": null, "RPBE": null, "ωB97M-V": 2.8}}]}]}, "notes": ["A separate search over sites and conformers found no product of this equation alone that lies more than 0.05 eV below this path's."], "states": {"about": "All of these are r²SCAN+rVV10's, unless a key names another method. An atom's number is its place in the cell, and a bonded neighbour is any atom within about 1.3 times the sum of the covalent radii, which at a saddle can be a mere contact. Energies count from the surface before the step, with any arriving gas far away. An imaginary wavenumber is from DFT's curvature along a direction that the optimiser's model gave, so its size is a lower limit. Stiff vibrations are the harmonic ones above 1300 cm⁻¹, of the atoms around the reacting bonds alone. Bader's charges are left out where their basins were doubtful, and on a slab with covalent bonds between like atoms, where their signs can mislead. Löwdin's are on another scale, and are too positive by the electrons that their orbitals miss, as their mean shows. A slab's gap and edges are those of the whole thin slab at its k-points, surface states and underside included, so they aren't the material's own. Those points omit Γ, so they can overstate even the slab's gap, and serve only to compare states. Where a molecule has no bound empty level, its LUMO is a state of its box. The dipole is the whole cell's, and is positive where its positive end is on top.", "in_order": [{"state": "the surface before the step", "is": "a minimum", "lengths_Å": {"Si49–H73": 1.49}, "stiff_vibrations_per_cm": [2054, 2159], "bonded_neighbours_Å": {"Si49": "H73 1.49, Si42 2.36, Ge41 2.40, Ge52 2.45", "H73": "Si49 1.49"}, "loewdin_charges_e": {"Si49": 0.2, "H73": -0.04, "mean of all atoms": 0.03}, "gap_eV": {"r²SCAN+rVV10": 1.68, "HSE06-D3(BJ)": 2.07}, "band_edges_from_the_vacuum_eV": {"r²SCAN+rVV10": {"highest_filled": -5.06, "lowest_empty": -3.38}, "HSE06-D3(BJ)": {"highest_filled": -5.27, "lowest_empty": -3.2}}, "dipole_e_Å": 0.01}, {"state": "the arriving gas", "is": "a molecule of SiH₂Cl₂", "lengths_Å": {"Si81–Cl84": 2.04}, "stiff_vibrations_per_cm": [2266, 2280], "bonded_neighbours_Å": {"Si81": "H83 1.47, H82 1.47, Cl84 2.04, Cl85 2.04", "Cl84": "Si81 2.04"}, "loewdin_charges_e": {"Si81": 0.97, "Cl84": -0.24, "mean of all atoms": 0.07}, "homo_lumo_gap_eV": {"r²SCAN+rVV10": 7.38, "HSE06-D3(BJ)": 8.02}}, {"state": "the path's start", "is": "a minimum", "energy_eV": -0.29, "lengths_Å": {"H73–Cl84": 2.98, "Si81–Si49": 4.1, "Si49–H73": 1.49, "Si81–Cl84": 2.05}, "stiff_vibrations_per_cm": [2058, 2204, 2251, 2275], "bonded_neighbours_Å": {"Si49": "H73 1.49, Si42 2.36, Ge41 2.39, Ge52 2.44", "H73": "Si49 1.49", "Si81": "H82 1.47, H83 1.47, Cl85 2.04, Cl84 2.05", "Cl84": "Si81 2.05"}, "loewdin_charges_e": {"Si49": 0.2, "H73": -0.07, "Si81": 0.93, "Cl84": -0.24, "mean of all atoms": 0.03}, "gap_eV": {"r²SCAN+rVV10": 1.68, "HSE06-D3(BJ)": 2.07}, "dipole_e_Å": -0.08}, {"state": "the saddle", "is": "a saddle", "energy_eV": 1.56, "lengths_Å": {"H73–Cl84": 1.88, "Si81–Si49": 2.68, "Si49–H73": 1.71, "Si81–Cl84": 2.71}, "angles_deg": {"Si49–H73–Cl84": 154, "Si81–Cl84–H73": 37, "H73–Si49–Si81": 37, "Cl84–Si81–Si49": 81}, "imaginary_wavenumber_per_cm": 484, "stiff_vibrations_per_cm": [1484, 2088, 2281, 2323], "bonded_neighbours_Å": {"Si49": "H73 1.71, Si42 2.37, Si81 2.68, Ge41 2.40, Ge52 2.45", "H73": "Si81 1.66, Si49 1.71", "Si81": "H82 1.47, H83 1.47, H73 1.66, Cl85 2.09, Cl84 2.71, Si49 2.68", "Cl84": "Si81 2.71"}, "loewdin_charges_e": {"Si49": 0.18, "H73": 0.06, "Si81": 0.81, "Cl84": -0.48, "mean of all atoms": 0.03}, "gap_eV": {"r²SCAN+rVV10": 1.6, "HSE06-D3(BJ)": 2.0}, "dipole_e_Å": -0.15}, {"state": "the path's end", "is": "a minimum", "energy_eV": 0.45, "lengths_Å": {"H73–Cl84": 1.3, "Si81–Si49": 2.35, "Si49–H73": 3.94, "Si81–Cl84": 3.3}, "stiff_vibrations_per_cm": [2068, 2217, 2234, 2710], "bonded_neighbours_Å": {"Si49": "Si81 2.35, Si42 2.37, Ge41 2.41, Ge52 2.45", "H73": "Cl84 1.30", "Si81": "H83 1.48, H82 1.48, Cl85 2.08, Si49 2.35", "Cl84": "H73 1.30"}, "loewdin_charges_e": {"Si49": 0.04, "H73": 0.25, "Si81": 0.62, "Cl84": -0.16, "mean of all atoms": 0.03}, "gap_eV": {"r²SCAN+rVV10": 1.69, "HSE06-D3(BJ)": 2.08}, "dipole_e_Å": -0.12}, {"state": "the surface after the step", "is": "a minimum", "lengths_Å": {"Si81–Si49": 2.33}, "stiff_vibrations_per_cm": [2063, 2200, 2213], "bonded_neighbours_Å": {"Si49": "Si81 2.33, Si42 2.36, Ge41 2.40, Ge52 2.45", "Si81": "H82 1.48, H83 1.48, Cl85 2.07, Si49 2.33"}, "loewdin_charges_e": {"Si49": 0.03, "Si81": 0.64, "mean of all atoms": 0.03}, "gap_eV": {"r²SCAN+rVV10": 1.69, "HSE06-D3(BJ)": 2.08}, "band_edges_from_the_vacuum_eV": {"r²SCAN+rVV10": {"highest_filled": -5.26, "lowest_empty": -3.58}, "HSE06-D3(BJ)": {"highest_filled": -5.48, "lowest_empty": -3.41}}, "dipole_e_Å": -0.12}, {"state": "the leaving gas", "is": "a molecule of HCl", "lengths_Å": {"H73–Cl84": 1.28}, "stiff_vibrations_per_cm": [2969], "bonded_neighbours_Å": {"H73": "Cl84 1.28", "Cl84": "H73 1.28"}, "loewdin_charges_e": {"H73": 0.28, "Cl84": -0.19, "mean of all atoms": 0.05}, "homo_lumo_gap_eV": {"r²SCAN+rVV10": 7.77, "HSE06-D3(BJ)": 8.29}}]}, "structures": {"about": "Positions in Å of the reacting groups and the atoms that hold them, with the vacuum along +z. The slab is periodic in its plane, so two bonded atoms may be printed a cell apart. The minima and saddles are r²SCAN+rVV10's.", "the path's start": "Ge41 4.23 4.07 13.96; Si42 6.99 6.83 13.85; Si49 6.10 5.05 15.10; Ge52 7.80 3.30 15.14; H73 5.81 5.41 16.51; Si81 4.44 7.37 18.05; H82 3.75 8.44 18.78; H83 5.03 7.84 16.78; Cl84 3.10 5.87 17.66; Cl85 5.95 6.66 19.23", "the saddle": "Ge41 4.20 4.05 13.90; Si42 7.00 6.88 13.87; Si49 6.11 5.00 15.01; Ge52 7.81 3.24 15.15; H73 4.91 5.32 16.18; Si81 5.74 5.79 17.54; H82 5.20 4.83 18.51; H83 5.45 7.22 17.60; Cl84 3.16 5.71 16.73; Cl85 7.80 5.67 17.89", "the path's end": "Ge41 4.24 4.08 13.96; Si42 6.99 6.83 13.85; Si49 6.09 5.06 15.15; Ge52 7.80 3.29 15.14; H73 2.70 4.21 16.97; Si81 5.93 5.59 17.43; H82 5.28 4.52 18.21; H83 5.32 6.91 17.72; Cl84 2.65 5.50 17.09; Cl85 7.89 5.69 18.13"}, "run_times": ["search for the step's paths with the learned potential PET-MAD and D3(BJ) (85 atoms): 2,196 s on 16 vCPUs (Intel Xeon).", "first guesses at the step's saddles with the learned potential PET-MAD and D3(BJ) (85 atoms): 309 s on 16 vCPUs (AMD EPYC).", "searches for saddles and their ends with a learned potential, and not DFT, 3 runs (85 atoms): 17 to 177 s each on one shared H100.", "turning groups about their bonds, with no energies: 2 s on 4 vCPUs (AMD EPYC).", "relaxations with a learned potential, and not DFT, 2 runs (83 to 85 atoms): 15 to 20 s each on one shared H100.", "checks of the proposed structures with the learned potential PET-MAD and D3(BJ), 2 runs (85 atoms): 36 to 77 s each on 8 vCPUs (AMD EPYC).", "r²SCAN+rVV10 relaxation in our DFT code, with the learned potential PET-MAD choosing the steps, 10 runs (80 to 85 atoms): 44 to 116 s each on 16 vCPUs (AMD EPYC, Intel Xeon).", "r²SCAN+rVV10 single point in our DFT code, with a search for lower electronic states, 13 runs (80 to 85 atoms): 78 to 326 s each on 16 vCPUs (AMD EPYC, AMD EPYC 9755, Intel Xeon).", "r²SCAN+rVV10 relaxation of a molecule in our DFT code, with the learned potential PET-MAD choosing the steps, 2 runs (2 to 5 atoms): 12 to 16 s each on 8 vCPUs (AMD EPYC).", "r²SCAN+rVV10 single point of a molecule in our DFT code, with a search for lower electronic states, 2 runs (2 to 5 atoms): 19 to 48 s each on 8 vCPUs (AMD EPYC, Intel Xeon).", "r²SCAN+rVV10 search for saddles and their ends in our DFT code, with the learned potential PET-MAD choosing the steps (85 atoms): 1,668 s on 16 vCPUs (AMD EPYC).", "search for the lowest product with the learned potential PET-MAD and D3(BJ) (85 atoms): 173 s on 16 vCPUs (AMD EPYC).", "rev-vdW-DF2 single point of a molecule in our DFT code, with a search for lower electronic states, 2 runs (2 to 5 atoms): 14 to 15 s each on 8 vCPUs (AMD EPYC).", "RPBE single point of a molecule in our DFT code, with a search for lower electronic states, 2 runs (2 to 5 atoms): 8 to 9 s each on 8 vCPUs (AMD EPYC).", "HSE06-D3(BJ) single point of a molecule in our DFT code, with a search for lower electronic states, 2 runs (2 to 5 atoms): 13 to 25 s each on 8 vCPUs (AMD EPYC).", "ωB97M-V single point of a molecule in our DFT code, with a search for lower electronic states, 2 runs (2 to 5 atoms): 66 to 154 s each on 8 vCPUs (AMD EPYC).", "rev-vdW-DF2 single point in our DFT code, with a search for lower electronic states (80 atoms): 52 s on 16 vCPUs (AMD EPYC).", "RPBE single point in our DFT code, with a search for lower electronic states (80 atoms): 60 s on 16 vCPUs (AMD EPYC).", "HSE06-D3(BJ) single point in our DFT code, with a search for lower electronic states (80 atoms): 22 s on one H200.", "ωB97M-V single point in our DFT code, with a search for lower electronic states (80 atoms): 41 s on one H200.", "rev-vdW-DF2 single points on 4 structures in our DFT code, with a search for lower electronic states (85 atoms): 256 s on 16 vCPUs (AMD EPYC).", "RPBE single points on 4 structures in our DFT code, with a search for lower electronic states (85 atoms): 181 s on 16 vCPUs (AMD EPYC).", "HSE06-D3(BJ) single points on 4 structures in our DFT code, with a search for lower electronic states (85 atoms): 1,793 s on 16 vCPUs (AMD EPYC).", "ωB97M-V single points on 4 structures in our DFT code, with a search for lower electronic states (85 atoms): 177 s on one H100.", "r²SCAN+rVV10 force constants by finite differences in our DFT code, 5 runs (80 to 85 atoms): 357 to 676 s each on 16 vCPUs (AMD EPYC).", "r²SCAN+rVV10 force constants by finite differences in our DFT code, 2 runs (2 to 5 atoms): 25 to 112 s each on 8 vCPUs (AMD EPYC).", "single points of a molecule or a capped cluster in HSE06-D3(BJ), ωB97M-V, r²SCAN+rVV10, in a triple-zeta basis, in our DFT code, 7 runs (2 to 19 atoms): 6 to 113 s each on 8 vCPUs (AMD EPYC, Intel Xeon).", "CCSD(T) of a molecule or a capped cluster in a triple-zeta basis, with MP2 in a quadruple-zeta one, in our DFT code, 5 runs (14 to 19 atoms): 38 to 482 s each on 16 vCPUs (AMD EPYC, AMD EPYC 9755, Intel Xeon).", "CCSD(T) of a molecule or a capped cluster in a triple-zeta basis, with MP2 in a quadruple-zeta one, in our DFT code, 2 runs (2 to 5 atoms): 8 to 16 s each on 8 vCPUs (AMD EPYC, Intel Xeon)."]}